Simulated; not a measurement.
{"formula": "La2CF", "space_group": "R3m", "property": "plasma frequency and Fermi velocity", "method": {"name": "r²SCAN", "program": "The DFT code and BoltzTraP2 26.3.1", "known_error": "In our tests on 28 metals, its plasma frequencies missed the measured ones by 13% in the median and were mostly too high, most of all in the magnets Fe and FeSn, at 1.7 and 2.6 times the measured."}, "notes": ["BoltzTraP2 interpolated the bands from 290 irreducible k-points. The sums over the Fermi surface are at 300 K, without spin–orbit coupling. The plasma frequency is Drude's, unscreened. All electrons are taken to have one mean free path λ, which isn't calculated. Correlations that make electrons heavier are left out."], "caution": "The crystal's structure or ground state is in some doubt; see the notes after the results.", "values": {"plasma_frequency_eV": 3.53, "rms_fermi_velocity_1e5_m_per_s": 4.59, "resistivity_times_mean_free_path_1e-16_ohm_m2": 18.9, "lowest_plasma_frequency_eV": 1.51, "highest_plasma_frequency_eV": 4.19, "resistivity_times_mean_free_path_along_best_axis_1e-16_ohm_m2": 13.4, "resistivity_times_mean_free_path_along_worst_axis_1e-16_ohm_m2": 96.6}, "structure": {"cell": {"a": 3.71, "c": 20.054}, "sites": [["La", "3a", 0, 0, 0], ["La", "3a", 0, 0, 0.188], ["C", "3a", 0, 0, 0.5935], ["F", "3a", 0, 0, 0.4239]], "relaxed_in": "r²SCAN", "starting_structure": "a calculated one from the Alexandria database"}, "ground_state": {"method": "r²SCAN", "program": "dft", "energy_above_hull_meV_per_atom": 69, "magnetic_order": "none"}, "notes_on_the_results": {"notes": ["The plasma frequency is 4.19 eV in the ab plane and 1.51 along c, with a root mean square of 3.53. On their own k-mesh, these sums have 0.45 states per eV and atom at the Fermi level.", "The resistivity times λ is 13.4 × 10⁻¹⁶ Ω m² in the ab plane and 96.6 along c, with a harmonic mean of 18.9.", "The remaining notes are on the crystal's structure and ground state.", "Another structure of this formula, one built by analogy in space group R-3m, lies 65 meV per atom below the crystal."]}, "run_times": {"this_property": ["r²SCAN single point with band energies, 3 runs (4 atoms, 578 k-points): from 14 s (bands at 132 k-points) to 26 s (bands at 320 k-points) on 4 vCPUs (Intel Xeon), summing to 59 s.", "BoltzTraP2, band interpolation and Boltzmann transport, 2 runs (4 atoms, 1 band): 4 s (132 irreducible k-points) and 4 s (290 irreducible k-points) on 4 vCPUs (AMD EPYC).", "Together these used 4.5 vCPU-minutes."]}}